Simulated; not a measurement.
{"formula": "Ca3Al2N4", "space_group": "C2/m", "property": "electric field gradients and quadrupole couplings", "method": {"name": "r²SCAN", "program": "dft", "known_error": "In our tests on 74 crystals, 83 quadrupole couplings of various elements lay typically 10% from the measured ones, and within 25% four times in five, though small ones can be far off."}, "notes": ["The gradients are for atoms at rest. Vzz is the tensor's principal value of largest size. A coupling is the size of eQVzz/h, for the isotope's tabulated quadrupole moment Q (Stone, IAEA, INDC(NDS)-0833, 2021). A site's number counts its element's sites in the structure's order.", "The remaining notes are on the crystal's structure and ground state.", "The gap in r²SCAN is typically 20 to 30% too narrow, by our tests."], "caution": "Some of these results are doubtful; see the notes after them.", "structure": {"cell": {"a": 11.366, "b": 3.36, "c": 8.721, "beta": 130.73}, "sites": [["Ca", "2a", 0, 0, 0], ["Ca", "4i", 0.1724, 0, 0.7893], ["Al", "4i", 0.357, 0, 0.6402], ["N", "4i", 0.2396, 0, 0.3559], ["N", "4i", 0.433, 0, 0.1395]], "relaxed_in": "r²SCAN", "starting_structure": "a calculated one from the Alexandria database"}, "values": {"sites": {"Ca1": {"Vzz_1e21_V_per_m2": 3.39, "asymmetry": 0.91, "isotope": "43Ca", "quadrupole_coupling_size_MHz": 3.34, "highest_NQR_line_MHz": 0.652}, "Ca2": {"Vzz_1e21_V_per_m2": 5.61, "asymmetry": 0.17, "isotope": "43Ca", "quadrupole_coupling_size_MHz": 5.53, "highest_NQR_line_MHz": 1.18}, "Al": {"Vzz_1e21_V_per_m2": -4.2, "asymmetry": 0.2, "Vzz_axis": "at 17° to its shortest bond (to N)", "isotope": "27Al", "quadrupole_coupling_size_MHz": 14.9, "highest_NQR_line_MHz": 4.43}, "N1": {"Vzz_1e21_V_per_m2": -1.55, "asymmetry": 0.75, "isotope": "14N", "quadrupole_coupling_size_MHz": 0.766, "highest_NQR_line_MHz": 0.719}, "N2": {"Vzz_1e21_V_per_m2": 2.25, "asymmetry": 0.85, "isotope": "14N", "quadrupole_coupling_size_MHz": 1.11, "highest_NQR_line_MHz": 1.07}}}, "ground_state": {"method": "r²SCAN", "program": "dft", "energy_above_hull_meV_per_atom": 32, "magnetic_order": "none"}, "notes_on_the_results": {"notes": ["By Löwdin's projections, Al's p orbital along the axis of Vzz holds 0.53 electrons, and the two across it 0.49 each on average. These counts move charge from anions to cations, so they compare only between sites with like neighbours, and to about 0.03 electron. In our tests an imbalance of under 0.2 electron followed the gradient poorly.", "Where the asymmetry is near 1, Vzz's sign and axis say little.", "The remaining notes are on the crystal's structure and ground state.", "The crystal lies 32 meV per atom above another structure of this formula, a measured one (COD 4321678) in space group P2_12_12_1."]}, "run_times": {"this_property": ["r²SCAN single point with electric field gradients (9 atoms, 375 k-points): 12 s on 4 vCPUs (Intel Xeon).", "r²SCAN single point (9 atoms, 375 k-points): 18 s on 4 vCPUs (Intel Xeon).", "Together these used 2.0 vCPU-minutes."]}}